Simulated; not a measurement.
{"formula": "BaTa2O6", "space_group": "Pbam", "property": "electric field gradients and quadrupole couplings", "method": {"name": "r²SCAN", "program": "dft", "known_error": "In our tests on 74 crystals, 83 quadrupole couplings of various elements lay typically 10% from the measured ones, and within 25% four times in five, though small ones can be far off."}, "notes": ["The gradients are for atoms at rest. Vzz is the tensor's principal value of largest size. A coupling is the size of eQVzz/h, for the isotope's tabulated quadrupole moment Q (Stone, IAEA, INDC(NDS)-0833, 2021). A site's number counts its element's sites in the structure's order.", "Spin–orbit coupling is left out, which can move the gradients at and beside Ta. In our tests it moved some heavy elements' by next to nothing, and Bi's in Bi₂Se₃ by over half.", "The remaining notes are on the crystal's structure and ground state.", "In a wide-gap oxide of Ti, V, Nb, Ta, Mo or W, the gap in r²SCAN is typically 0 to 15% below the measured edge of absorption, by our tests."], "caution": "Some of these results are doubtful; see the notes after them.", "structure": {"cell": {"a": 6.096, "b": 10.451, "c": 3.916}, "sites": [["Ba", "2a", 0, 0, 0], ["Ta", "4h", 0.0513, 0.3503, 0.5], ["O", "4g", 0.086, 0.3474, 0], ["O", "4h", 0.1186, 0.8026, 0.5], ["O", "4h", 0.196, 0.5359, 0.5]], "relaxed_in": "r²SCAN", "starting_structure": "a guess, made by putting other elements into another crystal's structure, and relaxing or resizing it with learned potentials"}, "values": {"sites": {"Ba": {"Vzz_1e21_V_per_m2": 12.8, "asymmetry": 0.09, "isotope": "137Ba", "quadrupole_coupling_size_MHz": 73.0, "highest_NQR_line_MHz": 36.6}, "Ta": {"Vzz_1e21_V_per_m2": 16.1, "asymmetry": 0.72, "isotope": "181Ta", "quadrupole_coupling_size_MHz": 1236, "highest_NQR_line_MHz": 250}, "O1": {"Vzz_1e21_V_per_m2": 2.12, "asymmetry": 0.76, "Vzz_axis": "along c (towards a neighbouring Ta)", "isotope": "17O", "quadrupole_coupling_size_MHz": 1.31, "highest_NQR_line_MHz": 0.361}, "O2": {"Vzz_1e21_V_per_m2": -2.88, "asymmetry": 0.62, "Vzz_axis": "along c", "isotope": "17O", "quadrupole_coupling_size_MHz": 1.78, "highest_NQR_line_MHz": 0.502}, "O3": {"Vzz_1e21_V_per_m2": -0.65, "asymmetry": 0.85, "Vzz_axis": "along c", "isotope": "17O", "quadrupole_coupling_size_MHz": 0.401, "highest_NQR_line_MHz": 0.109}}}, "ground_state": {"method": "r²SCAN", "program": "dft", "energy_above_hull_meV_per_atom": 0, "magnetic_order": "none"}, "notes_on_the_results": {"notes": ["By Löwdin's projections, O1's p orbital along the axis of Vzz holds 1.61 electrons, and the two across it 1.68 each on average; O2's p orbital along the axis of Vzz holds 1.69 electrons, and the two across it 1.63 each on average; O3's p orbital along the axis of Vzz holds 1.67 electrons, and the two across it 1.64 each on average. These counts move charge from anions to cations, so they compare only between sites with like neighbours, and to about 0.03 electron. So small an imbalance says little about the gradient.", "Where the asymmetry is near 1, Vzz's sign and axis say little."]}, "run_times": {"this_property": ["r²SCAN single point with electric field gradients (18 atoms, 144 k-points): 20 s on 4 vCPUs (Intel Xeon).", "r²SCAN single point (18 atoms, 144 k-points): 32 s on 4 vCPUs (Intel Xeon).", "Together these used 3.5 vCPU-minutes."]}}